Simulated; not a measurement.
{"formula": "Ba2LaNbO6", "space_group": "C2/m", "property": "vacancy", "of": {"defect": "Ba vacancy", "charge": 0}, "method": {"name": "r²SCAN supercell, relaxed in a fixed cell", "program": "dft", "known_error": "In 25 pure metals the vacancy's energy was 0.3 eV from the measured one on average and up to 1.1 eV off, and five vacancies other than O's in compounds with a gap were 0.2 to 1.1 eV too low; no alloy or metallic compound was checked, and of magnetic compounds only two oxides, whose O vacancies were 0.3 and 0.9 eV too high."}, "notes": ["Only the neutral defect was calculated, though in a crystal with a gap a charged one may cost less.", "The remaining notes are on the crystal's structure and ground state.", "In a wide-gap oxide of Ti, V, Nb, Ta, Mo or W, the gap in r²SCAN is typically 0 to 15% below the measured edge of absorption, by our tests."], "caution": "Some of these results are doubtful; see the notes after them.", "structure": {"cell": {"a": 10.529, "b": 6.092, "c": 6.171, "beta": 125.13}, "sites": [["Ba", "4i", 0.2478, 0, 0.7407], ["La", "2a", 0, 0, 0], ["Nb", "2d", 0, 0.5, 0.5], ["O", "4i", 0.2738, 0, 0.2012], ["O", "8j", 0.0402, 0.2687, 0.3152]], "relaxed_in": "r²SCAN", "starting_structure": "a measured one from the Crystallography Open Database"}, "values": {"formation_energy_with_its_atom_put_in_its_element_eV": null, "element_as": null, "change_of_net_moment_muB": null}, "ground_state": {"method": "r²SCAN", "program": "dft", "energy_above_hull_meV_per_atom": 0, "magnetic_order": "none"}, "notes_on_the_results": {"notes": ["Those differ slightly, which adds to the error of any difference between the runs, and can by itself fail a check.", "Its energy isn't settled. Of the 30 atoms over 5.1 Å away, it moves 10 by more than the 0.5 Å that is allowed. The largest such move is O's 1.54 Å, so the supercell may be too small for it, or the crystal unstable. In a supercell of 60 atoms that repeats every 10.5 Å, the calculation gave 7.91 eV for the vacancy, against bcc Ba (space group Im-3m). A lone vacancy's energy in this crystal may be very different, so nothing here counts as a value. A learned potential (PET-OMat) gave DFT its first guess. Four further starting structures for DFT had a new bond between two of the vacancy's anions. Those gave no clearly lower form."]}, "run_times": {"this_property": ["The learned potential PET-OMat, relaxations of a supercell with a vacancy (59 atoms, 1 defect position): 70 s on 16 vCPUs (Intel Xeon).", "r²SCAN relaxation in a fixed cell, 10 runs (6 k-points): from 26 s (59 atoms, 7 steps) to 82 s (59 atoms, spin-polarised, 11 steps) on 16 vCPUs (AMD EPYC), summing to 6.8 min.", "r²SCAN single point, 18 runs (59 atoms): from 17 s to 56 s (both of those: 6 k-points, spin-polarised) on 16 vCPUs, summing to 8.9 min.", "r²SCAN single point, 3 runs: from 10 s (10 atoms, 36 k-points) to 32 s (59 atoms, 6 k-points) on 4 vCPUs, summing to 60 s.", "r²SCAN single point (59 atoms, 6 k-points, spin-polarised): 5.8 min on 16 vCPUs (AMD EPYC).", "Together these used 6.1 vCPU-hours.", "Its runs, timed or not, include those on the perfect crystal, but not any shared ones behind its element's energy."]}}